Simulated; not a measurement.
{"formula": "LaAlO3", "space_group": "R-3c", "property": "Raman spectrum", "method": {"name": "harmonic modes at Γ, from force constants, Born charges and Raman tensors by perturbation theory in r²SCAN, with Placzek's formula for a powder's areas at 532 nm and 300 K, off resonance", "program": "The DFT code, with our own scripts for the modes, their symmetries and their areas", "known_error": "In our tests on 40 insulators, half of 110 measured Raman lines were met within 1.4%, and nine in ten within 7%; the line of largest area was the one that is measured strongest in 8 of 10 crystals (whose spectra we took from memory), and no efficiency was set against a measured one."}, "notes": ["Strongest means of largest area. Widths aren't calculated, and a narrow line may stand taller.", "The remaining notes are on the crystal's structure and ground state.", "The gap in r²SCAN is typically 20 to 30% too narrow, by our tests."], "values": {"lines_allowed_by_symmetry": 5, "strongest_line_cm-1": 152, "strongest_line_percent_of_area": 92, "strongest_line_efficiency_1e-9_per_cm_per_sr": 130, "total_efficiency_1e-9_per_cm_per_sr": 140, "lines": [{"frequency_cm-1": 33, "symmetry": "Eg", "area_percent_of_strongest": null, "kinetic_energy_and_motion": "O 98%"}, {"frequency_cm-1": 150, "symmetry": "Eg", "area_percent_of_strongest": 5, "kinetic_energy_and_motion": "La 98%"}, {"frequency_cm-1": 152, "symmetry": "A1g", "area_percent_of_strongest": 100, "kinetic_energy_and_motion": "O 100%"}, {"frequency_cm-1": 481, "symmetry": "Eg", "area_percent_of_strongest": 3, "kinetic_energy_and_motion": "O 100%"}], "other_lines_cm-1": [464], "optical_modes_by_where_symmetry_allows_them": {"Raman": "A1g + 4Eg", "infrared": "3A2u + 5Eu", "neither Raman nor infrared": "2A1u + 3A2g"}, "mean_electronic_permittivity": 4.4}, "measured": ["Measured: electronic permittivity 4.51 (perovskite, single crystal, FTIR reflectivity with factorized TO-LO fit)."], "structure": {"cell": {"a": 5.368, "c": 13.11}, "sites": [["La", "6a", 0, 0, 0.25], ["Al", "6b", 0, 0, 0], ["O", "18e", 0.4704, 0, 0.25]], "relaxed_in": "r²SCAN", "starting_structure": "a measured one from the Crystallography Open Database"}, "ground_state": {"method": "r²SCAN", "program": "dft", "energy_above_hull_meV_per_atom": 0, "magnetic_order": "none"}, "notes_on_the_results": {"notes": ["Of the 5 lines, 4 are described in full. What is described has about 99% of the area, and takes in every line above 50 cm⁻¹ that has 3% of the strongest one's area or more.", "Its lines under 50 cm⁻¹ aren't counted among the strongest, in the shares or in the efficiencies. They lie close to the laser's own line, and their areas go nearly as the inverse square of an unsure frequency. As calculated, and in percent of the strongest line above 50 cm⁻¹, the area is 752 at 33 cm⁻¹.", "This crystal's measured lines, matched by symmetry and order, are as quoted by Kaaret et al. (arXiv:2109.13345).", "A separate calculation of its harmonic spectrum, by frozen waves, found no imaginary mode at its own wavevectors."]}, "run_times": {"this_property": ["r²SCAN DFPT Γ-point phonons, permittivity and Born charges with their ground state (10 atoms, 108 k-points, 144-point k-mesh for the field's response in a reduced basis): 50 s on 16 vCPUs (AMD EPYC).", "r²SCAN DFPT Raman tensors and χ⁽²⁾ with their ground state (10 atoms, 3×3×3 k-mesh, 6×6×6 k-mesh for the field's response in a reduced basis): 1.9 min on 16 vCPUs (AMD EPYC).", "Together these used 44 vCPU-minutes."]}}